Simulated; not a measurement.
{"series": "Wet etching by HCl, with 3 further water molecules: Si–H, with SiH₃ or OSiH₃ on the centre", "what_changes": "the number of OSiH₃ groups on the centre", "about": "These values are gathered from the members' own records, and the series may have further members that aren't given here. A pair of members is compared in the methods that have both. The methods disagree on it if two put it in opposite orders, each by more than any stated margin, and it's otherwise too close to tell if one is within that margin. Signs are counted likewise. A percentage is null where the mean size is within the margin. Agreement between methods doesn't show that they're right.", "quantities": [{"quantity": "the free-energy barrier at 25 °C, in kJ/mol, as the largest rise from the separate reactants, their complex or an intermediate", "methods_and_checks": ["Each cluster is a free molecule, whose name gives the bond that breaks after a dash, or as atoms 1 and 2 of its SMILES, and one step's rate isn't a film's etch rate. The functionals' values are def2-TZVPD single points by PySCF 2.15.1, in SMD water unless another continuum is named, on B3LYP-D4's structures, which a learned potential proposed, and with B3LYP-D4's vibrations. Any CCSD(T) is Psi4 1.11's DLPNO, with MP2's correction to the basis limit and ωB97M-V's solvation. The separate reactants are the cluster alone, and the etchant with its waters, each at 1 mol/L but for water, which is pure. Every method's barrier is along the path whose top is the lowest found by ωB97M-V, though it may start from a minimum beside that path, and every method's highest free energy is on that same path, which needn't be the lowest by the other methods. These calculations missed their check against measurements. ωB97M-V's barriers are 13 kJ/mol (17%) off on average for molecules in water, and order 49 of 53 clearly different pairs rightly, but its differences are about as far off as the measured ones are large. Against films' etch rates it's 27 kJ/mol (30%) off for Si, Ge and their compounds, and 44 (54%) too low for metals' oxides. It orders only 24 of 35 clear pairs of films rightly, and wrongly makes nitride faster than silica in dilute HF, and Ge slower than Si in H₂O₂.", "The etchant's parts start together, and the cost of bringing them together from a dilute bath is left out."], "members": [{"member": "Si(SiH₃)₃–H", "note": "Direct. Its zero leaves out the coming together of Cl⁻ and H₃O⁺ from a dilute bath, whose free energy is +22 kJ/mol by ωB97M-V at 1 mol/L, from three waters round each.", "ωB97M-V": 101.6, "PBE0-D3(BJ)": 97.3, "r²SCAN-D4": 96.0, "LC-ωPBE-D3(BJ)": 101.8, "CCSD(T)": 107.1, "ωB97M-V in C-PCM": 106.7}, {"member": "Si(OSiH₃)₃–H", "note": "Direct. Its zero leaves out the coming together of Cl⁻ and H₃O⁺ from a dilute bath, whose free energy is +22 kJ/mol by ωB97M-V at 1 mol/L, from three waters round each.", "ωB97M-V": 132.7, "PBE0-D3(BJ)": 129.5, "r²SCAN-D4": 122.7, "LC-ωPBE-D3(BJ)": 130.6, "ωB97M-V in C-PCM": 135.7}], "agreement": {"margin": 4.0, "all methods": {"on_each_member's_sign": {"agree": 2, "disagree": 0}, "on_each_pair's_order": {"agree": 1, "disagree": 0}}, "PBE0-D3(BJ) against ωB97M-V": {"on_each_member's_sign": {"agree": 2, "disagree": 0}, "on_each_pair's_order": {"agree": 1, "disagree": 0}, "mean_difference": -3.75, "mean_absolute_difference_as_percent_of_the_mean_size": 3.2, "mean_absolute_difference_in_changes_between_members_as_percent_of_their_mean_size": 3.5}, "r²SCAN-D4 against ωB97M-V": {"on_each_member's_sign": {"agree": 2, "disagree": 0}, "on_each_pair's_order": {"agree": 1, "disagree": 0}, "mean_difference": -7.8, "mean_absolute_difference_as_percent_of_the_mean_size": 6.7, "mean_absolute_difference_in_changes_between_members_as_percent_of_their_mean_size": 14.1}, "LC-ωPBE-D3(BJ) against ωB97M-V": {"on_each_member's_sign": {"agree": 2, "disagree": 0}, "on_each_pair's_order": {"agree": 1, "disagree": 0}, "mean_difference": -0.95, "mean_absolute_difference_as_percent_of_the_mean_size": 1.0, "mean_absolute_difference_in_changes_between_members_as_percent_of_their_mean_size": 7.4}, "ωB97M-V in C-PCM against ωB97M-V": {"on_each_member's_sign": {"agree": 2, "disagree": 0}, "on_each_pair's_order": {"agree": 1, "disagree": 0}, "mean_difference": 4.05, "mean_absolute_difference_as_percent_of_the_mean_size": 3.5, "mean_absolute_difference_in_changes_between_members_as_percent_of_their_mean_size": 6.8}}}, {"quantity": "the path's highest free energy above the separate reactants at 25 °C, in kJ/mol", "methods_and_checks": ["Each cluster is a free molecule, whose name gives the bond that breaks after a dash, or as atoms 1 and 2 of its SMILES, and one step's rate isn't a film's etch rate. The functionals' values are def2-TZVPD single points by PySCF 2.15.1, in SMD water unless another continuum is named, on B3LYP-D4's structures, which a learned potential proposed, and with B3LYP-D4's vibrations. Any CCSD(T) is Psi4 1.11's DLPNO, with MP2's correction to the basis limit and ωB97M-V's solvation. The separate reactants are the cluster alone, and the etchant with its waters, each at 1 mol/L but for water, which is pure. Every method's barrier is along the path whose top is the lowest found by ωB97M-V, though it may start from a minimum beside that path, and every method's highest free energy is on that same path, which needn't be the lowest by the other methods. These calculations missed their check against measurements. ωB97M-V's barriers are 13 kJ/mol (17%) off on average for molecules in water, and order 49 of 53 clearly different pairs rightly, but its differences are about as far off as the measured ones are large. Against films' etch rates it's 27 kJ/mol (30%) off for Si, Ge and their compounds, and 44 (54%) too low for metals' oxides. It orders only 24 of 35 clear pairs of films rightly, and wrongly makes nitride faster than silica in dilute HF, and Ge slower than Si in H₂O₂.", "The etchant's parts start together, and the cost of bringing them together from a dilute bath is left out."], "members": [{"member": "Si(SiH₃)₃–H", "ωB97M-V": 101.6, "PBE0-D3(BJ)": 97.3, "r²SCAN-D4": 96.0, "LC-ωPBE-D3(BJ)": 101.8, "CCSD(T)": 107.1, "ωB97M-V in C-PCM": 106.7}, {"member": "Si(OSiH₃)₃–H", "ωB97M-V": 132.7, "PBE0-D3(BJ)": 129.5, "r²SCAN-D4": 122.7, "LC-ωPBE-D3(BJ)": 130.6, "ωB97M-V in C-PCM": 135.7}], "agreement": {"margin": 4.0, "all methods": {"on_each_member's_sign": {"agree": 2, "disagree": 0}, "on_each_pair's_order": {"agree": 1, "disagree": 0}}, "PBE0-D3(BJ) against ωB97M-V": {"on_each_member's_sign": {"agree": 2, "disagree": 0}, "on_each_pair's_order": {"agree": 1, "disagree": 0}, "mean_difference": -3.75, "mean_absolute_difference_as_percent_of_the_mean_size": 3.2, "mean_absolute_difference_in_changes_between_members_as_percent_of_their_mean_size": 3.5}, "r²SCAN-D4 against ωB97M-V": {"on_each_member's_sign": {"agree": 2, "disagree": 0}, "on_each_pair's_order": {"agree": 1, "disagree": 0}, "mean_difference": -7.8, "mean_absolute_difference_as_percent_of_the_mean_size": 6.7, "mean_absolute_difference_in_changes_between_members_as_percent_of_their_mean_size": 14.1}, "LC-ωPBE-D3(BJ) against ωB97M-V": {"on_each_member's_sign": {"agree": 2, "disagree": 0}, "on_each_pair's_order": {"agree": 1, "disagree": 0}, "mean_difference": -0.95, "mean_absolute_difference_as_percent_of_the_mean_size": 1.0, "mean_absolute_difference_in_changes_between_members_as_percent_of_their_mean_size": 7.4}, "ωB97M-V in C-PCM against ωB97M-V": {"on_each_member's_sign": {"agree": 2, "disagree": 0}, "on_each_pair's_order": {"agree": 1, "disagree": 0}, "mean_difference": 4.05, "mean_absolute_difference_as_percent_of_the_mean_size": 3.5, "mean_absolute_difference_in_changes_between_members_as_percent_of_their_mean_size": 6.8}}}, {"quantity": "the free energy of the whole reaction with the neutral reagent, between separate molecules with no explicit water at 25 °C, in kJ/mol", "methods_and_checks": ["Each cluster is a free molecule, whose name gives the bond that breaks after a dash, or as atoms 1 and 2 of its SMILES, and one step's rate isn't a film's etch rate. The functionals' values are def2-TZVPD single points by PySCF 2.15.1, in SMD water unless another continuum is named, on B3LYP-D4's structures, which a learned potential proposed, and with B3LYP-D4's vibrations. Any CCSD(T) is Psi4 1.11's DLPNO, with MP2's correction to the basis limit and ωB97M-V's solvation. The separate reactants are the cluster alone, and the etchant with its waters, each at 1 mol/L but for water, which is pure.", "Against eight measured equilibria, ωB97M-V's net reactions are 28 kJ/mol (109%) too favourable for the four in which HF replaces a borate's OH, and 6 (47%) off on average for the rest."], "members": [{"member": "Si(SiH₃)₃–H", "ωB97M-V": -56.3, "PBE0-D3(BJ)": -54.5, "r²SCAN-D4": -59.1, "LC-ωPBE-D3(BJ)": -53.4, "CCSD(T)": -55.5, "ωB97M-V in C-PCM": -57.4}, {"member": "Si(OSiH₃)₃–H", "ωB97M-V": -75.9, "PBE0-D3(BJ)": -73.6, "r²SCAN-D4": -82.1, "LC-ωPBE-D3(BJ)": -74.2, "CCSD(T)": -75.6, "ωB97M-V in C-PCM": -78.4}], "agreement": {"margin": 4.0, "all methods": {"on_each_member's_sign": {"agree": 2, "disagree": 0}, "on_each_pair's_order": {"agree": 1, "disagree": 0}}, "PBE0-D3(BJ) against ωB97M-V": {"on_each_member's_sign": {"agree": 2, "disagree": 0}, "on_each_pair's_order": {"agree": 1, "disagree": 0}, "mean_difference": 2.05, "mean_absolute_difference_as_percent_of_the_mean_size": 3.1, "mean_absolute_difference_in_changes_between_members_as_percent_of_their_mean_size": 2.6}, "r²SCAN-D4 against ωB97M-V": {"on_each_member's_sign": {"agree": 2, "disagree": 0}, "on_each_pair's_order": {"agree": 1, "disagree": 0}, "mean_difference": -4.5, "mean_absolute_difference_as_percent_of_the_mean_size": 6.8, "mean_absolute_difference_in_changes_between_members_as_percent_of_their_mean_size": 17.3}, "LC-ωPBE-D3(BJ) against ωB97M-V": {"on_each_member's_sign": {"agree": 2, "disagree": 0}, "on_each_pair's_order": {"agree": 1, "disagree": 0}, "mean_difference": 2.3, "mean_absolute_difference_as_percent_of_the_mean_size": 3.5, "mean_absolute_difference_in_changes_between_members_as_percent_of_their_mean_size": 6.1}, "CCSD(T) against ωB97M-V": {"on_each_member's_sign": {"agree": 2, "disagree": 0}, "on_each_pair's_order": {"agree": 1, "disagree": 0}, "mean_difference": 0.55, "mean_absolute_difference_as_percent_of_the_mean_size": 0.8, "mean_absolute_difference_in_changes_between_members_as_percent_of_their_mean_size": 2.6}, "ωB97M-V in C-PCM against ωB97M-V": {"on_each_member's_sign": {"agree": 2, "disagree": 0}, "on_each_pair's_order": {"agree": 1, "disagree": 0}, "mean_difference": -1.8, "mean_absolute_difference_as_percent_of_the_mean_size": 2.7, "mean_absolute_difference_in_changes_between_members_as_percent_of_their_mean_size": 7.1}}}]}